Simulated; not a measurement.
{"formula": "GdVO4", "space_group": "P4/nbm", "property": "lattice thermal conductivity", "of": {"temperature_K": 600}, "method": {"name": "the phonons' Boltzmann equation with three-phonon, four-phonon and isotope scattering but none by spins, and wave-like tunnelling between branches, on forces from r²SCAN", "program": "The DFT code, phono3py 4.13 and FourPhonon 1.3, with our own scripts for the force constants", "known_error": "In our test of r²SCAN near 300 K on 7 crystals with such strongly damped phonons, it was typically a factor of 1.4 from the measured value, and mostly too low. None of those was a metal or a magnet, or held hydrogen."}, "notes": ["The crystal is taken as perfectly ordered, and any mixing of its elements on one kind of site, as in a solid solution, would usually lower the conductivity, and greatly if their masses differ widely.", "The conductivity is a mean over directions, for the perfect lattice as it is at 0 K, whether or not that survives to this temperature.", "The force constants were fitted to the forces in 76 randomly displaced supercells, with Born charges found by perturbation theory with PBEsol+U, on the crystal as relaxed in that, with a U of 2.4 eV on V.", "The forces are those of the antiferromagnetic state that was calculated, at 0 K. Heat that the spins carry is left out, and so is their scattering of phonons. That scattering would lower the lattice's part, above all where the spins are disordered. In our test at 300 K, MnF₂, MnO and MnTe, and NiO and Fe₂O₃ with a U, came out at 0.7 to 1.4 times their measured conductivities, but Cr₂O₃ at 3.4 times.", "The strongest bonds set the cubic forces' share, which says little of a loosely held atom.", "The carriers' medians are weighted by the heat that each mode carries, and that of the free path needn't be the product of the other two. These medians follow whichever modes still carry the heat, so more scattering can raise them.", "Branches are counted from the lowest at each wavevector.", "The phonons' mesh has 729 wavevectors, and a listed mode's share of the heat is that of all its equivalent wavevectors together. The modes nearest Γ also stand for the longer waves that the mesh misses, so their shares, and those of the lowest frequencies, depend on the mesh.", "Tunnelling between branches is in the conductivity, and is left out of the shares of the heat and of the medians.", "The heat capacity and the diffusivity too are the vibrations' alone.", "Wavevectors q are in the reciprocal axes of the conventional cell.", "The remaining notes are on the crystal's structure and ground state.", "The gap in r²SCAN is typically 20 to 30% too narrow, by our tests.", "r²SCAN can choose the wrong magnetic order, or give one to a crystal that really has none."], "caution": "Some of these results are doubtful; see the notes after them.", "values": {"conductivity_W_per_m_K": 3.5, "conductivity_by_axis_W_per_m_K": {"a": 3.4, "b": 3.4, "c": 3.9}, "isotopically_pure_conductivity_W_per_m_K": 3.6, "conductivity_in_100_nm_grains_W_per_m_K": 3.0, "conductivity_by_axis_within_one_100_nm_grain_W_per_m_K": {"a": 3.0, "b": 3.0, "c": 3.0}, "frequency_below_which_heat_is_carried_in_100_nm_grains_cm-1": {"50%": 91, "90%": 433}, "percent_of_heat_by_the_lowest_three_branches_in_100_nm_grains": 57, "lattice_thermal_diffusivity_mm2_per_s": 1.1, "isochoric_heat_capacity_MJ_per_m3_K": 3.14, "heat_carriers": {"median_free_path_nm": 9.3, "median_speed_km_per_s": 2.9, "median_lifetime_ps": 2.8, "percent_of_heat_capacity_that_carries_half_the_heat": 1.3}, "frequency_below_which_heat_is_carried_cm-1": {"50%": 78, "90%": 404}, "percent_of_heat_by_frequency_cm-1": {"0 to 100": 62, "100 to 200": 16, "200 to 300": 7, "300 to 400": 5, "400 to 500": 3, "500 to 600": 0, "600 to 700": 0, "700 to 800": 3, "over 800": 4}, "percent_of_heat_by_branch": {"1": 20, "2": 24, "3": 21, "4": 4, "5": 4, "6": 2, "7 to 36": 25}, "modes_that_carry_the_most_heat": [{"branch": 3, "at": "q = (0, 0, 1/9)", "equivalent_wavevectors": 2, "frequency_cm-1": 51, "speed_km_per_s": 6.4, "lifetime_ps": 17, "percent_of_heat": 3.9}, {"branch": 1, "at": "q = (1/9, 0, 1/9)", "equivalent_wavevectors": 8, "frequency_cm-1": 33, "speed_km_per_s": 3.1, "lifetime_ps": 21, "percent_of_heat": 3.3}, {"branch": 3, "at": "q = (1/9, 0, 1/9)", "equivalent_wavevectors": 8, "frequency_cm-1": 64, "speed_km_per_s": 5.8, "lifetime_ps": 5.4, "percent_of_heat": 3.1}, {"branch": 2, "at": "q = (1/9, 0, 1/9)", "equivalent_wavevectors": 8, "frequency_cm-1": 34, "speed_km_per_s": 3.4, "lifetime_ps": 14, "percent_of_heat": 2.8}, {"branch": 3, "at": "q = (1/9, 0, 0)", "equivalent_wavevectors": 4, "frequency_cm-1": 38, "speed_km_per_s": 5.6, "lifetime_ps": 10, "percent_of_heat": 2.8}, {"branch": 2, "at": "q = (1/9, 1/9, 1/9)", "equivalent_wavevectors": 8, "frequency_cm-1": 38, "speed_km_per_s": 2.9, "lifetime_ps": 20, "percent_of_heat": 2.5}, {"branch": 2, "at": "q = (1/9, 0, 0)", "equivalent_wavevectors": 4, "frequency_cm-1": 23, "speed_km_per_s": 3.3, "lifetime_ps": 24, "percent_of_heat": 2.4}, {"branch": 3, "at": "q = (1/9, 1/9, 1/9)", "equivalent_wavevectors": 8, "frequency_cm-1": 75, "speed_km_per_s": 5.7, "lifetime_ps": 3.6, "percent_of_heat": 1.8}], "heat_capacity_weighted_anharmonic_linewidth_percent_of_frequency": 4.7, "cubic_forces_at_classical_thermal_displacements_percent_of_harmonic": 21, "four_phonon_percent_of_heat_carrying_phonons_scattering": 7, "tunnelling_percent_of_conductivity": 15}, "structure": {"origin_choice": 2, "cell": {"a": 5.521, "c": 4.753}, "sites": [["Gd", "2a", 0.25, 0.25, 0], ["V", "2d", 0.75, 0.25, 0.5], ["O", "8m", 0.0815, 0.9185, 0.2641]], "relaxed_in": "r²SCAN", "starting_structure": "a calculated one from the Open Quantum Materials Database"}, "ground_state": {"method": "r²SCAN", "program": "dft", "energy_above_hull_meV_per_atom": 75, "magnetic_order": "antiferromagnetic"}, "notes_on_the_results": {"notes": ["The conductivity would be 7% higher without four-phonon scattering, and 1% lower in the relaxation-time approximation.", "Our own correction for the longest sound waves, which phono3py's mesh samples poorly, gives 11% of the conductivity.", "The grains' walls are taken to scatter every phonon. The conductivity in grains includes 0.52 W/(m K) of tunnelling, which was calculated again with the walls' scattering added to the modes' widths. The values by axis within one grain include tunnelling.", "Tunnelling isn't calculated again for the mean values without four-phonon scattering and with one isotope of each element, but is held at 0.52 W/(m K).", "By the fitted force constants, the lowest optical mode at Γ is 104 cm⁻¹, moving the atoms mostly along c, with 99% of its kinetic energy on Gd; and the lowest mode of the waves that double the cell, at A, is 56 cm⁻¹, with 46% of its kinetic energy on Gd, 34% on V and 20% on O. A mode can be low because its atoms are heavy, so these shares needn't show which atom is held most loosely.", "At 600 K its phonons are strongly damped. Heat then also shifts their frequencies, which is left out, and can change the value by a third or more.", "A separate calculation of its harmonic spectrum, by frozen waves, found no imaginary mode at its own wavevectors.", "The remaining notes are on the crystal's structure and ground state.", "The crystal's relaxation began in space group P2/c with 12 atoms in the primitive cell, and ended within 0.03 Å of the higher symmetry of space group P4/nbm.", "The crystal lies 75 meV per atom above another structure of this formula, a measured one (COD 1527824) in space group I4_1/amd."]}, "run_times": {"this_property": ["Drawing of randomly displaced supercells: 1 s on 4 vCPUs (Intel Xeon).", "r²SCAN single point, 64 runs (spin-polarised): from 10 s (36 atoms, 9 k-points) to 63 s (60 atoms, 12 k-points) on 16 vCPUs, summing to 25 min.", "r²SCAN single point, 16 runs (spin-polarised): from 30 s (36 atoms, 6 k-points) to 43 s (36 atoms, 2×2×2 k-mesh) on 4 vCPUs (Intel Xeon), summing to 11 min.", "PBEsol+U single point (12 atoms, 60 k-points, spin-polarised): 12 s on 4 vCPUs (Intel Xeon).", "PBEsol+U relaxation (12 atoms, 60 k-points, spin-polarised, 7 steps): 34 s on 4 vCPUs (Intel Xeon).", "PBEsol+U relaxation (12 atoms, 250 k-points, spin-polarised, 2 steps): 18 s on 16 vCPUs (Intel Xeon).", "PBEsol+U single point with band energies (12 atoms, 250 k-points, bands at 133 k-points, spin-polarised): 33 s on 16 vCPUs (Intel Xeon).", "PBEsol+U single point with band energies (12 atoms, 250 k-points, bands at 15 k-points, spin-polarised): 44 s on 4 vCPUs (Intel Xeon).", "PBEsol+U DFPT permittivity and Born charges with their ground state (12 atoms, 96 k-points, further k-points of its own for the field's response, spin-polarised): 44 s on 16 vCPUs (Intel Xeon).", "phono3py and FourPhonon, phonon Boltzmann transport with three-phonon scattering and randomly sampled four-phonon processes, after a fit of force constants to given forces (12 atoms, 729 three-phonon q-points): 2.5 min on 16 vCPUs (Intel Xeon).", "Together these used 8.6 vCPU-hours."]}}